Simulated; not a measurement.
{"formula": "DyAlGe", "space_group": "Cmcm", "property": "Seebeck coefficient against doping and temperature", "of": {"carriers": "holes"}, "method": {"name": "Boltzmann equation at a constant relaxation time, on r²SCAN's bands with spin–orbit coupling", "program": "VASP 6.6.1 and BoltzTraP2 26.3.1", "known_error": "In our tests on six undoped semimetals at 300 K, it had the wrong sign in four, and missed the measured coefficients by 9 to 177 μV/K. In later tests with our DFT code on ScAs and WSi₂, whose bands overlap by over 1 eV, it had the right signs, and missed their small coefficients by up to 7 μV/K. Our only test on a doped crystal whose bands overlap by over 0.1 eV in r²SCAN was Cu₃SbSe₄, which is really a semiconductor, and there it missed measured coefficients by up to 340 μV/K."}, "notes": ["The bands are VASP's, with its own PAW files, since our DFT code can't give spin–orbit coupling with the PAW files that we made to hold 4f in the core. So their gap without the coupling can differ from the ground state's.", "Each mass is that of one parabolic band with as many holes and the same conductivity or Seebeck coefficient. Those are of the holes alone, and count the undoped crystal's own among them.", "The values without an axis are for grains of all orientations side by side.", "While one sign of carrier conducts, the coefficient depends on how the relaxation time changes with energy, and not on its length. The second set of values has scattering in proportion to the density of states, which in doped crystals missed measurements by more, nearly always falling short, and sometimes had the wrong sign. Among undoped semimetals it had the measured sign in CoSi, NbP, NbAs, TaAs and ScAs, but on r²SCAN's bands not in Fe₂VAl.", "Doping only moves the Fermi level in the static crystal's bands, which is crude at 10²¹ per cm³. Phonon drag and polarons are left out, and whether the crystal can be so doped or so heated isn't calculated.", "The remaining notes are on the crystal's structure and ground state.", "Dy is calculated as trivalent, with its 4f electrons held in the core, so their moment and levels are left out. Its PAW file is pslibrary's, regenerated with an added f projector that was set by agreement with VASP."], "caution": "Some of these results are doubtful; see the notes after them.", "values": {"seebeck_coefficient_microvolt_per_K": null}, "structure": {"cell": {"a": 4.031, "b": 10.427, "c": 5.734}, "sites": [["Dy", "4c", 0, 0.3106, 0.25], ["Al", "4a", 0, 0, 0], ["Ge", "4c", 0, 0.6061, 0.25]], "relaxed_in": "r²SCAN", "starting_structure": "a calculated one from the Materials Project"}, "ground_state": {"method": "r²SCAN", "program": "our DFT code", "energy_above_hull_meV_per_atom": 0, "magnetic_order_without_4f_moments": "none"}, "notes_on_the_results": {"notes": ["The interpolation misses further points by about 16 meV, which is more than our check allows. So the figures are only a guide, and aren't counted as this crystal's values.", "The undoped crystal's own electrons and holes change the coefficient by 10 μV/K or more up to 10²¹ per cm³ at 300 K, up to 10²¹ at 600 K and up to 10²¹ at 900 K, and the second set's often at heavier doping and lower temperature too. Those values hang on the overlap, and on giving electrons and holes the same relaxation time. r²SCAN can close a real gap.", "The bands have an overlap of 1.81 eV, against an overlap of 1.74 eV without spin–orbit coupling. A narrow gap or an overlap can change much with the method, and these results with it. The 4f electrons of Dy are held in the core. That leaves out their moments, which would scatter the carriers, and their levels, which may lie in the gap and trap them.", "Within 0.3 eV of their top, the valence bands have maxima at a point near k = (0, 0.79, 0.15) (4 valleys) and at a point near k = (0, 1, 0.17) (2 valleys, 0.03 eV lower). Here k is in the reciprocal axes of the conventional cell. Valleys with a barrier of under 15 meV between them count as one.", "BoltzTraP2 interpolated the bands from 842 k-points that symmetry leaves distinct, and misses further points in and around the overlap by about 16 meV.", "If the real crystal has a gap, even HSE06 may leave it too narrow or closed, since the structure was relaxed without one, which can move the bonds that set it.", "The undoped values hang on the overlap, and the coefficient above all on the assumption that electrons and holes have the same relaxation time. At 300, 600 and 900 K the two sets disagree even in its sign, so the bands alone don't settle it.", "The highest power factor is sought among the dopings of 10¹⁷ to 10²¹ per cm³ that give the coefficient the carriers' own sign, and leave the Fermi level within 0.5 eV of the overlap. At 300, 600 and 900 K its coefficient is under 100 μV/K in size, so the carriers' own conduction of heat would leave a poor thermoelectric.", "The remaining notes are on the crystal's structure and ground state.", "Learned potentials relaxed some other structures of this formula and put them higher, and DFT didn't calculate them, so one may still be lower."]}, "run_times": {"this_property": ["VASP, r²SCAN single point, 2 runs (6 atoms): 34 s (48 k-points, light settings) and 2.5 min (384 k-points) on 4 vCPUs (AMD EPYC).", "VASP, r²SCAN single point with band energies (6 atoms, 384 k-points, bands at 190 k-points): 2.4 min on 16 vCPUs (Intel Xeon).", "VASP, r²SCAN+SOC single point with band energies, 4 runs (6 atoms, 400 k-points): from 15 min (bands at 70 k-points) to 31 min (bands at 260 k-points) on 16 vCPUs, summing to 98 min.", "BoltzTraP2, band interpolation and Boltzmann transport (6 atoms, 9 bands, 842 irreducible k-points): 47 s on 4 vCPUs (AMD EPYC).", "BoltzTraP2, band interpolation and search for valleys (6 atoms, 9 bands, 842 irreducible k-points): 40 s on 4 vCPUs (AMD EPYC).", "Together these used 27 vCPU-hours."]}}